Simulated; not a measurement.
{"formula": "Ca2SiSe4", "space_group": "Pnma", "property": "point defect", "of": {"defect": "Ca vacancy", "site": ["Ca", "4c", 0.2275, 0.25, 0.4767]}, "method": {"name": "HSE06 supercell at one k-point, with the atoms held where r²SCAN+rVV10 left them after a search in PBEsol, and corrected for its size", "program": "VASP 6.6.1, with our DFT code for the band gap and the permittivities, and pydefect 0.10.1 for the correction", "known_error": "This sort of defect wasn't checked systematically, but donors' levels deeper than 0.1 eV were 0.3 eV from measured ones on average, and anion vacancies' 0.5 eV; it binds localised holes less deeply than our study in r²SCAN, by up to 2 eV in the widest gaps."}, "notes": ["Charges from +4 to −2 were calculated, in a supercell of 56 atoms whose images lie 10.7 Å apart. There, at one mean-value k-point, away from Γ, VASP relaxed 54 defect structures with PBEsol, and then, with r²SCAN+rVV10, the best at each charge that the defect held. A relaxation stops, often at its first step in the second functional, once it is predicted to gain under 4 meV more in the first or 8 meV in the second, and that gain is counted. One that runs out of steps may have up to 50 meV left. The size correction (after Kumagai and Oba) uses a static permittivity of 7.8 to 8.6 by axis. Of two sites it is on the one that is lowest at a charge of −2, by 0.21 eV in PBEsol. Its other charges were started only there, and on another site its levels may differ.", "The remaining notes are on the crystal's structure and ground state.", "The gap in r²SCAN+rVV10 is typically 20 to 30% too narrow, by our tests."], "caution": "Some of these results are doubtful; see the notes after them.", "structure": {"cell": {"a": 14.038, "b": 8.527, "c": 6.521}, "sites": [["Ca", "4a", 0, 0, 0], ["Ca", "4c", 0.2275, 0.25, 0.4767], ["Si", "4c", 0.4074, 0.25, 0.9005], ["Se", "4c", 0.0586, 0.25, 0.7297], ["Se", "4c", 0.4085, 0.25, 0.2464], ["Se", "8d", 0.1702, 0.5399, 0.2606]], "relaxed_in": "r²SCAN+rVV10", "starting_structure": "a calculated one from the Materials Project"}, "values": {"host_band_gap_eV": 3.46, "stable_charges": null, "transition_levels": [{"charges": "+2/0", "above_valence_band_eV": null, "below_conduction_band_eV": null}, {"charges": "0/-1", "above_valence_band_eV": 1.02, "below_conduction_band_eV": 2.44}, {"charges": "-1/-2", "above_valence_band_eV": 1.14, "below_conduction_band_eV": 2.32}]}, "ground_state": {"method": "r²SCAN+rVV10", "program": "our DFT code", "energy_above_hull_meV_per_atom": 8, "magnetic_order": "none"}, "notes_on_the_results": {"notes": ["VASP then ran HSE06 on five of the defect's structures and on the perfect cell, with the atoms held. Those are the states that were stable in r²SCAN or might become so, and the hybrid hasn't tested any other charge. The valence-band top is the perfect cell's highest level, moved by r²SCAN's step from its k-point to the true top, and the gap of 3.5 eV is HSE06's by our DFT code.", "As the Fermi level rises through the gap, the defect's charge seems to go from +2 to 0, then −1, then −2. (+2/0) isn't settled: at a charge of +1, its electron might trap itself in so polar a crystal, and no distortion that would trap it was calculated. Whatever that state's energy, the charges +2 and 0 cross 0.61 eV above the valence-band top and 2.84 eV below the conduction-band bottom. The charge of 0 may not be stable at all, since the state at a charge of +1 may lie lower. (0/−1) lies 1.02 eV above the valence-band top and 2.44 eV below the conduction-band bottom. (−1/−2) lies 1.14 eV above the valence-band top and 2.32 eV below the conduction-band bottom.", "Counting from the valence-band top, the study from r²SCAN+rVV10's energies, in the same gap, has (+2/−1) unsettled at 0.52 eV; (−1/−2) at 1.49 eV. That study's energy at a charge of −1 isn't plain r²SCAN's, whose self-interaction tends to spread a carrier. The trapped hole's energy is taken from its orbital, as calculated in the same structure without that carrier.", "At a charge of −2, its 6 nearest Se (at first 2.89 to 2.96 Å away) move about 0.05 Å inwards. At a charge of −1, with one unpaired electron and 85% of the atoms' spin on two Se, its 6 nearest Se (at first 2.89 to 2.96 Å away) move about 0.1 Å inwards. At a charge of 0, one Se atom nearby moves 1.3 Å towards the site, and then has 1 Si at 2.30 Å and 1 Se at 2.44 Å. At a charge of +2, one Se atom nearby moves 2.8 Å, into the empty site, and then has 3 Se at 2.36 to 2.75 Å.", "With self-interaction taken out, the study in r²SCAN traps a hole 1.49 eV from the valence-band top, at a charge of −1. Methods can differ by half an eV or more on such a carrier, even on one structure.", "At a charge of +4 at least one starting structure didn't settle, or rearranged the whole cell, and is left out. At a charge of 0 or above, the vacancy's holes can bond the anions around it in many ways. So further starting structures brought those anions together, or moved one towards the empty site. The most promising new structures, if any, were also relaxed in r²SCAN+rVV10, and count where it finds them clearly lower. A still lower one isn't ruled out.", "At a charge of +2 it has in effect become Se on Ca's site beside a vacancy of Se. No barrier to that change was calculated, so a plain vacancy may persist, with other levels. Only the nearest neighbours are listed, so longer bonds may be left out.", "The charge −1 is stable by only 0.06 eV, which is within this method's error, so it may not be stable at all. HSE06 often makes so wide a gap too narrow, by a few tenths of an eV or, in the widest, by over 2 eV, so levels may lie further from one edge or both than is given, and one just inside the true gap may be missed.", "The remaining notes are on the crystal's structure and ground state.", "Learned potentials relaxed some other structures of this formula and put them higher, and DFT didn't calculate them, so one may still be lower."]}, "run_times": {"this_property": ["Our DFT code, r²SCAN single point (28 atoms, 12 k-points): 21 s on 4 vCPUs (AMD EPYC).", "Our DFT code, r²SCAN single point (28 atoms, 48 k-points): 18 s on 16 vCPUs (AMD EPYC).", "Our DFT code, r²SCAN single point with band energies, 3 runs (28 atoms, 12 k-points): from 12 s (bands at 12 k-points) to 42 s (bands at 80 k-points) on 16 vCPUs (AMD EPYC), summing to 78 s.", "Our DFT code, HSE06 single point with band energies (28 atoms, 18 k-points, bands at 3 k-points): 4.7 min on 32 vCPUs (AMD EPYC).", "Our DFT code, r²SCAN single point with band energies (28 atoms, 30 k-points, bands at 4 k-points): 15 s on 16 vCPUs (AMD EPYC).", "Our DFT code, r²SCAN DFPT Γ-point phonons, permittivity and Born charges with their ground state (28 atoms, 24 k-points, further k-points of its own for the field's response): 3.1 min on 16 vCPUs (AMD EPYC).", "pydefect, finite-size charge corrections, 61 runs: 2 to 4 s each on 4 vCPUs (AMD EPYC), summing to 2.8 min.", "Its runs, timed or not, include those on the perfect crystal, and the semilocal search for the defect's structures."]}}